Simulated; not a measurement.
{"formula": "LaRh2SbP", "space_group": "P4/nmm", "property": "Mössbauer parameters", "of": {"nucleus": "121Sb"}, "method": {"name": "r²SCAN", "program": "dft", "known_error": "In our tests its isomer shifts missed 16 measured ones by 0.5 mm/s on average, and its quadrupole couplings missed 83 measured ones of various elements, three of them Sb's, by 10% in the median."}, "notes": ["The parameters are for atoms at rest. Velocities are for the γ ray of 37.13 keV. The coupling is eQVzz, for the ground level's tabulated quadrupole moment Q of −543 mb (Stone, IAEA, INDC(NDS)-0833, 2021).", "The isomer shift is against InSb, from the density at the nucleus by a straight line that is fitted to the measured shifts of 16 sites. In our tests that line put InSb itself at +0.47 mm/s, and not at zero. How well it ranks similar crystals hasn't been tested.", "Spin–orbit coupling is left out, which can move the gradients at and beside Sb. In our tests it moved some heavy elements' by next to nothing, and Bi's in Bi₂Se₃ by over half."], "caution": "Some of these results are doubtful; see the notes after them.", "structure": {"origin_choice": 2, "cell": {"a": 4.38, "c": 10.115}, "sites": [["La", "2c", 0.25, 0.25, 0.2753], ["Rh", "2a", 0.75, 0.25, 0], ["Rh", "2c", 0.25, 0.25, 0.5921], ["Sb", "2c", 0.25, 0.25, 0.8556], ["P", "2b", 0.75, 0.25, 0.5]], "relaxed_in": "r²SCAN", "starting_structure": "a calculated one from the Open Quantum Materials Database"}, "values": {"sites": {"Sb": {"isomer_shift_mm_per_s": 1.94, "quadrupole_coupling_mm_per_s": 0.28, "Vzz_1e21_V_per_m2": -0.63, "asymmetry": 0, "Vzz_axis": "along c (towards a neighbouring Rh)"}}}, "ground_state": {"method": "r²SCAN", "program": "dft", "energy_above_hull_meV_per_atom": 0, "magnetic_order": "none"}, "notes_on_the_results": {"notes": ["At Sb, a coarser mesh of k-points changes the quadrupole coupling by 0.01 mm/s.", "By Löwdin's projections, Sb's valence shell holds 1.49 s and 3.43 p electrons, of which the p orbital along the axis of Vzz holds 1.14 electrons, and the two across it 1.15 each on average. These counts move charge from anions to cations, so they compare only between sites with like neighbours, and to about 0.03 electron. In our tests an imbalance of under 0.2 electron followed the gradient poorly. In a few test crystals an s electron was worth about −19 mm/s of shift, and a p electron +1."]}, "run_times": {"this_property": ["r²SCAN single point with electric field gradients (10 atoms, 2,028 k-points): 16 s on 16 vCPUs (AMD EPYC).", "r²SCAN single point with electric field gradients (10 atoms, 968 k-points): 27 s on 4 vCPUs (AMD EPYC).", "r²SCAN single point (10 atoms, 486 k-points): 31 s on 4 vCPUs (AMD EPYC).", "Together these used 8.1 vCPU-minutes."]}}